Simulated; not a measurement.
{"formula": "CmAuAl4Ge2", "space_group": "R-3m", "property": "electric field gradients and quadrupole couplings", "method": {"name": "r²SCAN", "program": "dft", "known_error": "These runs use the DFT code's usual PAW data, as the ground state did."}, "notes": ["The gradients are for atoms at rest. Vzz is the tensor's principal value of largest size. A coupling is the size of eQVzz/h, for the isotope's tabulated quadrupole moment Q (Stone, IAEA, INDC(NDS)-0833, 2021). A site's number counts its element's sites in the structure's order.", "Spin–orbit coupling is left out, which can move the gradients at and beside Cm and Au. In our tests it moved some heavy elements' by next to nothing, and Bi's in Bi₂Se₃ by over half.", "The gradients are those of the magnetic state, whose order, uneven filling of the orbitals or slight distortion can give a site a gradient or an asymmetry that the structure's symmetry forbids. Where it makes a site's atoms differ, the largest is given. An NQR line leaves out the hyperfine field of that order, which would split it.", "The remaining notes are on the crystal's structure and ground state.", "Nearly all the compounds of Cm from which the hull is built are copies of like elements' compounds, so a missing competing phase is likelier than usual.", "r²SCAN can choose the wrong magnetic order in a metal."], "caution": "Some of these results are doubtful; see the notes after them.", "structure": {"cell": {"a": 4.22, "c": 31.225}, "sites": [["Cm", "3a", 0, 0, 0], ["Au", "3b", 0, 0, 0.5], ["Al", "6c", 0, 0, 0.1921], ["Al", "6c", 0, 0, 0.4175], ["Ge", "6c", 0, 0, 0.2766]], "relaxed_in": "r²SCAN", "starting_structure": "a calculated one, made by putting other elements into a structure from the Materials Project or the Crystallography Open Database, with its cell estimated from like compounds, by learned potentials and a fit to DFT's volumes"}, "values": {"sites": {"Cm": {"Vzz_1e21_V_per_m2": null}, "Au": {"Vzz_1e21_V_per_m2": 6.59, "asymmetry": 0.0, "Vzz_axis": "along c (towards a neighbouring Al)", "isotope": "197Au", "quadrupole_coupling_size_MHz": 87.2, "highest_NQR_line_MHz": 43.6}, "Al1": {"Vzz_1e21_V_per_m2": 1.86, "asymmetry": 0.0, "isotope": "27Al", "quadrupole_coupling_size_MHz": 6.58, "highest_NQR_line_MHz": 1.97}, "Al2": {"Vzz_1e21_V_per_m2": -1.67, "asymmetry": 0.0, "isotope": "27Al", "quadrupole_coupling_size_MHz": 5.91, "highest_NQR_line_MHz": 1.77}, "Ge": {"Vzz_1e21_V_per_m2": -3.19, "asymmetry": 0.0, "isotope": "73Ge", "quadrupole_coupling_size_MHz": 15.1, "highest_NQR_line_MHz": 2.52}}}, "ground_state": {"method": "r²SCAN", "program": "dft", "energy_above_hull_meV_per_atom": 0, "magnetic_order": "ferromagnetic", "kind_of_order_is_decided_in_this_method": false}, "notes_on_the_results": {"notes": ["In 10²¹ V/m², Vzz comes out as +3.93 (asymmetry 0.00) at Cm. That isn't given as a value, since the f shell may be partly filled, and this calculation can't be relied on for which of its orbitals are filled.", "At Au, a coarser mesh of k-points changes the gradient by 6%.", "By Löwdin's projections in the DFT code, Au's d orbitals hold 9.46 electrons, and dxy + dx²−y² − (dxz + dyz)/2 − dz² is +0.02, with z along the axis of Vzz. These counts move charge from anions to cations, so they compare only between sites with like neighbours, and to about 0.03 electron. A positive imbalance makes Vzz more positive, but uneven p orbitals, which aren't counted, often outweigh it.", "The gradient at Au is less sure than the known error says. Those of linear gold(I) were 11 to 38% too small, and those of square-planar gold(III) up to 1.9 mm/s off, most of all where the measured one is near zero.", "At Al1, Al2 and Ge, a coarser mesh of k-points may change the gradient by up to a quarter, or by 0.04 × 10²¹ V/m² where it is small.", "The remaining notes are on the crystal's structure and ground state.", "The magnetic order is undecided, since the lowest states are too close to rank with confidence."]}, "run_times": {"this_property": ["r²SCAN single point with electric field gradients (8 atoms, 2,646 k-points, spin-polarised): 60 s on 16 vCPUs (Intel Xeon).", "r²SCAN single point with electric field gradients on a coarser k-mesh as a check (8 atoms, 1,250 k-points, spin-polarised): 2.8 min on 4 vCPUs (Intel Xeon).", "r²SCAN single point (8 atoms, 722 k-points, spin-polarised): 14 s on 16 vCPUs (AMD EPYC).", "Together these used 31 vCPU-minutes."]}}